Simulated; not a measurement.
{"formula": "Mg16PdAl12", "space_group": "R3m", "property": "relaxed structure and formation energy", "method": {"name": "r²SCAN", "program": "dft", "known_error": "On alloys and other crystals with few anions or none in our tests, it missed measured formation enthalpies by 0.05 eV per atom and volumes by 1.5% on average. Its competing phases and elements may have used any of our builds. Put on one zero, their energies agreed within 0.13 meV per atom in nine of ten, but about one magnetic run in fifty ended in another state."}, "notes": ["A learned potential took the relaxation's first steps, and DFT finished it. No distortion of lower symmetry was looked for, except any that an order of spins or orbitals brings, so the crystal may be unstable against one.", "The hull is built from a list of measured and predicted phases of these elements, in the same method. Most of those were relaxed by a learned potential and then loosely by DFT, which in a few left the potential's cell as it was.", "In our tests the cohesive energies of 22 transition metals missed by 0.4 eV per atom on average, and a compound carries its elements' errors in proportion.", "The states at the Fermi level are averaged over about 0.1 eV.", "A label such as Mg1 counts that element's sites, in the structure's order.", "The formation energy is relative to hcp Mg, fcc Pd (ferromagnetic in r²SCAN, unlike the real metal; the moments lower that metal by about 10 meV per Pd atom) and fcc Al.", "The relaxed crystal is itself among the listed phases, one from the Materials Project."], "caution": "Some of these results are doubtful; see the notes after them.", "values": {"formation_energy_eV_per_atom": -0.062, "energy_above_hull_meV_per_atom": 37, "cohesive_energy_eV_per_atom": 2.63, "band_gap_eV": 0.0, "states_at_fermi_level_per_eV_per_atom": 0.34, "unenhanced_sommerfeld_coefficient_mJ_per_K2_per_mol_of_atoms": 0.8, "density_g_per_cm3": 2.43, "volume_Å3_per_atom": 19.33, "magnetic_order": "none", "dimensions_of_bonding": 3, "is_polar": true, "nearest_neighbours_Å": {"Mg–Pd": 2.61, "Al–Al": 2.65, "Mg–Al": 2.86, "Mg–Mg": 2.96}, "neighbours": {"Mg1": "1 Pd at 2.61 Å, 12 Al (3 at 3.02, 6 at 3.18 and 3 at 3.25 Å) and 3 Mg at 3.11 Å", "Mg2": "5 Al (2 at 2.91, 1 at 3.07 and 2 at 3.08 Å), 6 Mg (2 at 3.03, 2 at 3.19 and 2 at 3.33 Å) and 1 Pd at 3.03 Å", "Mg3": "6 Mg (4 at 2.96 to 3.11 and 2 at 3.51 Å) and 9 Al at 3.02 to 3.43 Å", "Mg4": "7 Mg at 2.96 to 3.08 Å and 5 Al (1 at 2.98, 2 at 3.00 and 2 at 3.07 Å)", "Mg5": "5 Al at 2.86 to 3.08 Å and 8 Mg at 3.00 to 3.51 Å", "Pd": "4 Mg (1 at 2.61 and 3 at 3.03 Å) and 6 Al at 2.78 Å", "Al1": "3 Al (1 at 2.66 and 2 at 2.75 Å) and 9 Mg at 2.91 to 3.39 Å [distorted icosahedron]", "Al2": "3 Al (1 at 2.66 and 2 at 2.76 Å) and 8 Mg at 2.91 to 3.05 Å", "Al3": "3 Al (2 at 2.65 and 1 at 2.75 Å), 1 Pd at 2.78 Å and 8 Mg at 2.86 to 3.43 Å"}, "lowest_mixture_of_other_formulas": [{"formula": "Mg3Al2", "space_group": "P4_132", "share_of_atoms": 0.776, "formation_energy_eV_per_atom": -0.018, "structure_is_from": "OQMD"}, {"formula": "Mg2PdAl3", "space_group": "P6_3/mmc", "share_of_atoms": 0.207, "formation_energy_eV_per_atom": -0.408, "structure_is_from": "Alexandria"}, {"formula": "Mg", "share_of_atoms": 0.017}], "energy_above_that_mixture_meV_per_atom": 37}, "structure": {"cell": {"a": 14.556, "c": 9.165}, "sites": [["Mg", "3a", 0, 0, 0], ["Mg", "9b", 0.0923, 0.9077, 0.4955], ["Mg", "9b", 0.1174, 0.8826, 0.8937], ["Mg", "9b", 0.1985, 0.8015, 0.1275], ["Mg", "18c", 0.0412, 0.359, 0.3725], ["Pd", "3a", 0, 0, 0.2843], ["Al", "9b", 0.2059, 0.7941, 0.616], ["Al", "9b", 0.2702, 0.7298, 0.3861], ["Al", "18c", 0.0001, 0.1822, 0.1925]], "relaxed_in": "r²SCAN", "before_relaxation": {"source": "a calculated one from the Alexandria database", "space_group": "R3m", "cell": {"a": 14.703, "c": 9.17}, "sites": [["Mg", "3a", 0, 0, 0], ["Mg", "9b", 0.092, 0.908, 0.4969], ["Mg", "9b", 0.1165, 0.8835, 0.8932], ["Mg", "9b", 0.1983, 0.8017, 0.1285], ["Mg", "18c", 0.0418, 0.3589, 0.3739], ["Pd", "3a", 0, 0, 0.2878], ["Al", "9b", 0.2048, 0.7952, 0.6167], ["Al", "9b", 0.2704, 0.7296, 0.3875], ["Al", "18c", 0.0001, 0.1817, 0.1928]]}}, "notes_on_the_results": {"notes": ["Another structure of this formula, one from the Materials Project in space group Cm, lies 16 meV per atom below the crystal. That structure has a formation energy of −0.078 eV per atom and 19.3 Å³ per atom, and is listed with 29 atoms in its primitive cell. On its own mesh of k-points, that structure's gap is zero in r²SCAN.", "No moments survive from a start with parallel spins."]}, "run_times": {"relaxation_and_ground_state": ["The learned potential PET-MAD, first guess at the structure, which DFT may not use (29 atoms): 18 s on 4 vCPUs (AMD EPYC).", "r²SCAN single point, 2 runs (29 atoms): 25 s (4×4×4 k-mesh, light settings) and 44 s (3×3×3 k-mesh, spin-polarised) on 4 vCPUs (Intel Xeon).", "r²SCAN single point, 2 runs (29 atoms): 12 s (6×6×6 k-mesh) and 21 s (4×4×4 k-mesh, spin-polarised, light settings) on 16 vCPUs.", "r²SCAN relaxation (29 atoms, 80 k-points, 5 steps): 25 s on 16 vCPUs (Intel Xeon).", "r²SCAN single point with band energies (29 atoms, 5×5×5 k-mesh, bands at 66 k-points): 54 s on 16 vCPUs (Intel Xeon).", "Together these used 36 vCPU-minutes."]}}